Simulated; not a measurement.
{"formula": "Cu2MnI4", "space_group": "P-42m", "property": "orbital make-up of the electronic states", "method": {"name": "r²SCAN+U+rVV10 (U = 1.7 eV on Mn), with Löwdin's projections of the states", "program": "our DFT code", "known_error": "In our tests on eleven compounds of Cr to Ni, VASP's U, which acts on other orbitals than our DFT code's, gave the d states 1 to 9 points more of the valence edge, in one made the lowest empty state another band's, and moved the d states' centre up by up to 0.4 eV and the anion's p down by up to 0.6 in the five where those were compared, while another choice of orbitals often changes a share by 10 to 60% of itself."}, "notes": ["Our DFT code projects the states on free atoms' orbitals, made orthogonal by Löwdin's method, and our own script averages over energy, so counts and shares are approximate.", "A shell's centre is the mean energy of the middle 80% of its filled states, over all its element's atoms, and its marks are the means around their 10% and 90% points. Its count includes its share of the bonds, so a formally empty shell has one too.", "Energies are from the valence-band top, and states are counted down to −12 eV, or −17 for I 5p. A shell may have gaps between its marks, so its centre is a mean and needn't be a level. Weight in a distant band can pull a mark far out, and the centre too.", "The U lowers the filled states of the shell that it acts on and raises the empty ones, so these figures depend on its size.", "The shares of the highest filled and the lowest empty state are means over any states that are degenerate with them. Those within 0.3 eV can differ, since a flatter band nearby can outweigh that state.", "The rest of the states lies in shells that aren't named, such as most elements' outer s, or in no orbital, as between the atoms. At the lowest empty state it is so large that the named shells are a poor description. Most metals' empty p shells aren't projected on, so their neighbours' counts and shares take in part of that weight.", "These states are calculated without spin–orbit coupling, which would split I 5p.", "The remaining notes are on the crystal's structure and ground state.", "r²SCAN binds monovalent Cu in halides too weakly against divalent Cu and the metal, by 0.3 to 0.5 eV for each Cu atom in our tests against measurement. So it makes the real CuCl, CuBr and CuI unstable, and halides with less Cu too stable.", "In our tests on five chlorides and bromides, the gap in r²SCAN with a U was up to 1.5 eV too narrow.", "With spin–orbit coupling a gap in r²SCAN+U+rVV10 is usually too narrow, so it needn't be nearer the real one than the gap without.", "r²SCAN+U+rVV10 can choose the wrong magnetic order, or give one to a crystal that really has none."], "values": {"filled_shells": {"Cu 3d": {"electrons_per_atom": 9.9, "centre_eV": -1.25, "lower_mark_eV": -3.0, "upper_mark_eV": -0.4}, "Mn 3d": {"electrons_per_atom": 5.2, "centre_eV": -4.69, "lower_mark_eV": -5.3, "upper_mark_eV": -2.6}, "I 5p": {"electrons_per_atom": 5.5, "centre_eV": -3.18, "lower_mark_eV": -4.9, "upper_mark_eV": -0.8}}, "shares_within_0.3_eV_of_the_valence_band_top_percent": {"Cu 3d": 57, "I 5p": 39, "Mn 3d": 2, "the rest": 2}, "shares_within_0.3_eV_of_the_conduction_band_bottom_percent": {"Mn 3d": 77, "I 5p": 3, "Cu 3d": 1, "the rest": 18}, "shares_of_the_highest_filled_state_percent": {"Cu 3d": 52, "I 5p": 44, "Mn 3d": 3, "the rest": 1}, "shares_of_the_lowest_empty_state_percent": {"Mn 3d": 32, "I 5p": 4, "the rest": 64}}, "structure": {"cell": {"a": 6.044, "c": 6.019}, "sites": [["Cu", "2e", 0.5, 0, 0], ["Mn", "1b", 0.5, 0.5, 0.5], ["I", "4n", 0.2368, 0.2368, 0.2467]], "relaxed_in": "r²SCAN+U+rVV10 (U = 1.7 eV on Mn)", "starting_structure": "a calculated one from the Alexandria database"}, "ground_state": {"method": "r²SCAN+U+rVV10", "program": "our DFT code", "energy_above_hull_meV_per_atom": 45, "magnetic_order": "antiferromagnetic"}, "run_times": {"this_property": ["Our DFT code, r²SCAN+U+rVV10 single point with density of states (14 atoms, 36 k-points, 441-point k-mesh for the density of states, spin-polarised): 85 s on 16 vCPUs (Intel Xeon)."]}}